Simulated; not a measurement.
{"formula": "BaSrIn4", "space_group": "Imm2", "property": "plasma frequency and Fermi velocity", "method": {"name": "r²SCAN", "program": "The DFT code and BoltzTraP2 26.3.1", "known_error": "In our tests on 28 metals, its plasma frequencies missed the measured ones by 13% in the median and were mostly too high, most of all in the magnets Fe and FeSn, at 1.7 and 2.6 times the measured."}, "notes": ["BoltzTraP2 interpolated the bands from 1245 irreducible k-points. The sums over the Fermi surface are at 300 K, without spin–orbit coupling. The plasma frequency is Drude's, unscreened. All electrons are taken to have one mean free path λ, which isn't calculated. Correlations that make electrons heavier are left out."], "caution": "The crystal's structure or ground state is in some doubt; see the notes after the results.", "values": {"plasma_frequency_eV": 2.38, "rms_fermi_velocity_1e5_m_per_s": 5.84, "resistivity_times_mean_free_path_1e-16_ohm_m2": 54.1, "lowest_plasma_frequency_eV": 1.97, "highest_plasma_frequency_eV": 2.94, "resistivity_times_mean_free_path_along_best_axis_1e-16_ohm_m2": 37.6, "resistivity_times_mean_free_path_along_worst_axis_1e-16_ohm_m2": 71.0}, "structure": {"cell": {"a": 5.215, "b": 8.427, "c": 8.559}, "sites": [["Ba", "2a", 0, 0, 0], ["Sr", "2b", 0, 0.5, 0.0881], ["In", "4d", 0, 0.1849, 0.3901], ["In", "4d", 0, 0.3166, 0.7125]], "relaxed_in": "r²SCAN", "starting_structure": "a calculated one from the Alexandria database"}, "ground_state": {"method": "r²SCAN", "program": "dft", "energy_above_hull_meV_per_atom": 17, "magnetic_order": "none"}, "notes_on_the_results": {"notes": ["The plasma frequency is 2.94 eV along a, 2.10 along c and 1.97 along b, with a root mean square of 2.38. On their own k-mesh, these sums have 0.20 states per eV and atom at the Fermi level.", "The resistivity times λ is 37.6 × 10⁻¹⁶ Ω m² along a, 67.7 along c and 71.0 along b, with a harmonic mean of 54.1.", "The remaining notes are on the crystal's structure and ground state.", "Another structure of this formula, one from OQMD in space group P-6m2, lies 7 meV per atom below the crystal."]}, "run_times": {"this_property": ["r²SCAN single point with band energies (6 atoms, 256 k-points, bands at 72 k-points): 21 s on 4 vCPUs (Intel Xeon).", "r²SCAN single point with band energies, 6 runs (6 atoms, 256 k-points): from 16 s (bands at 320 k-points) to 64 s (bands at 1,245 k-points) on 16 vCPUs (Intel Xeon), summing to 3.0 min.", "BoltzTraP2, band interpolation and Boltzmann transport, 4 runs (6 atoms, 4 bands): from 2 s (72 irreducible k-points) to 9 s (1,245 irreducible k-points) on 4 vCPUs (AMD EPYC), summing to 18 s.", "Together these used 51 vCPU-minutes."]}}